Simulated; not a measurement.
{"formula": "Ga3AlAs4", "space_group": "P-43m", "property": "a dopant's or impurity's charge states, levels and formation energy", "of": {"defect": "Hf on Al's site"}, "series": ["Guests on Al's site in Ga3AlAs4 (P-43m)", "Hf on Al's site in different crystals"], "results": {"r²SCAN": {"method": {"name": "r²SCAN supercell at one k-point, searched from several starting structures in PBEsol, corrected for its size, and set against HSE06's band edges, with the energies of the states that are stable or nearly so from a larger supercell of 96 atoms at four k-points", "program": "VASP 6.6.1 for the supercells and the alignment of the band edges, and our DFT code for the host's permittivities, gap in HSE06 and competing phases, with our own scripts for the search, the relaxations and the size correction", "known_error": "As it's run here, against 33 measured levels of 4d and 5d metals on a site (21 in Si or Ge), this method was 0.18 eV off on average, or 14% of the gap (35% at worst), and mostly too high, where guessing mid-gap is 26% off. Any that it didn't find in the gap (5) count as at its edge. That passed our mark. As it's run here, 16 levels of single donors were 0.12 eV from measured ones on average, or 39% of their mean depth. It gave no value for 4 more, which may be the harder ones. The tests of the method as it's run here weren't blind: the calculation, and our rules for which values count, were refined after results on those cases had been seen, though nothing was fitted to them. With earlier builds and no larger supercell, a blind test missed our pass mark on 20 donors, whose depths were 0.15 eV from measured ones on average (75% of the mean depth). Formation energies were checked only for 8 interstitial 3d metals in Si, and were 0.43 eV (16%) from measured ones on average, and mostly too low.", "formation_energies": "They are VASP's, all raised by 0.01 eV, which is our DFT code's difference from it on single points at a charge of +1, each with its own elements. That is because VASP's PAW files here are lighter."}, "values": {"host_band_gap_in_HSE06_eV": 1.67, "stable_charges": [1, 0], "transition_levels": [{"charges": "+1/0", "above_valence_band_eV": 1.39, "below_conduction_band_eV": 0.28}], "formation_energy_with_fermi_level_at_valence_band_top_eV": {"+1": 1.18, "0": 2.57, "-1": 4.39}, "formation_energy_with_fermi_level_in_mid_gap_eV": 2.02, "growth_for_these_energies": {"favours_the_defect": "most", "chemical_potentials_from_elements_at_0_K_eV": {"Hf": -1.46, "Al": -0.41}, "in_equilibrium_with": ["solid AlAs from the Materials Project", "solid HfAs from the Materials Project"]}, "unpaired_electrons": {"+1": 0, "0": 1}, "capture_of_a_carrier": {"check_of_the_relaxation_energy": {"method": "r²SCAN in VASP, on its own structures, corrected for each cell's size", "in_the_first_supercell_at_one_k_point_eV": 0.06, "in_96_atoms_with_four_k_points_eV": 0.08}, "charge_before": 0, "captures": "hole", "zero_phonon_line_eV": 1.39, "relaxation_energy_eV": 0.06, "mean_phonon_energy_meV": null, "huang_rhys_factor": null, "classical_barrier_to_nonradiative_capture_eV": null, "emission_peak_if_radiative_eV": 1.32, "emission_width_at_300_K_eV": 0.14}}, "bader_charges": {"method": "Bader's partition of r²SCAN's density in our DFT code, on VASP's structures and spins, in units of e. They are usually much smaller than formal charges.", "by_the_cell's_charge": {"+1": {"guest": 1.85, "atom_that_it_replaces": 2.1, "nearest_neighbours": [{"element": "As", "count": 4, "mean_charge": -0.99, "in_the_perfect_crystal": -1.1}]}, "0": {"guest": 1.66, "atom_that_it_replaces": 2.1, "nearest_neighbours": [{"element": "As", "count": 4, "mean_charge": -0.99, "in_the_perfect_crystal": -1.1}]}}}, "second_code": {"method": "Our DFT code repeated the stable states in r²SCAN as single points on VASP's structures and spins, with its own PAW files and its own energies of the elements. It then searched each for a lower electronic state, with the spin free and the atoms held. The structures, the band edges, any change in a larger supercell and any hydrogen-like estimate are taken from the first calculation, so those aren't checked.", "levels_above_valence_band": {"(+1/0)": {"VASP_eV": 1.39, "dft_eV": 1.39, "difference_as_percent_of_the_gap": -0.1}}, "formation_energy_from_the_elements_in_mid_gap": {"VASP_eV": 0.95, "dft_eV": 0.97, "difference_as_percent": 1.5}, "search_by_charge": {"+1": "It found no state more than 0.05 eV lower.", "0": "It found no state more than 0.05 eV lower."}}, "g0w0": {"method": "Our DFT code ran G₀W₀ from r²SCAN, without spin–orbit coupling, on the host's own cell, with a k-mesh of 3×3×3, and on the defect's closed shells, with the supercell's 48 sites and one k-point. A closed shell's quasiparticle gives the level with the atoms held, and our own code corrects that for the cell's size, taking its charge as a point. VASP's energy of the relaxation that follows is added where an electron leaves, and subtracted where one arrives. A level that takes several electrons at once is the mean of its steps. These levels weren't converged in the cell's size or checked against measurements, and a d or f level can depend strongly on the functional from which G₀W₀ starts.", "host's_gap_eV": 1.77, "levels": {"(+1/0)": {"r²SCAN's_level_as_percent_of_HSE06's_gap": 83, "G₀W₀'s_level_above_its_valence_band_eV": 1.58, "as_percent_of_its_gap": 89, "steps": [{"from_charge": 1, "to_charge": 0, "G₀W₀'s_level_with_the_atoms_held_eV": 1.61, "r²SCAN's_relaxation_energy_eV": 0.07, "change_in_a_larger_supercell_eV": 0.04}]}}}}, "HSE06": {"method": {"name": "HSE06 supercell at one k-point, with the atoms relaxed from where r²SCAN left them after a search in PBEsol, and corrected for its size, with r²SCAN's changes of energy in a larger supercell of 96 atoms at four k-points", "program": "Our DFT code, after the semilocal runs in VASP 6.6.1, with our own scripts for the search, the relaxations and the size correction", "known_error": "As it's run here, against 33 measured levels of 4d and 5d metals on a site (21 in Si or Ge), this method was 0.12 eV off on average, or 10% of the gap (32% at worst), and mostly too high, where guessing mid-gap is 26% off. Any that it didn't find in the gap (6) count as at its edge. That passed our mark. As it's run here, 19 levels of single donors were 0.10 eV from measured ones on average, or 32% of their mean depth. It gave no value for 1 more, which may be the harder ones. The tests of the method as it's run here weren't blind: the calculation, and our rules for which values count, were refined after results on those cases had been seen, though nothing was fitted to them. With an earlier build of VASP, no larger supercell and the atoms held, a blind test missed our pass mark on 20 donors, whose depths were 0.13 eV from measured ones on average (59% of the mean depth)."}, "values": {"host_band_gap_eV": 1.67, "stable_charges": [1, 0], "transition_levels": [{"charges": "+1/0", "above_valence_band_eV": 1.4, "below_conduction_band_eV": 0.27}], "capture_of_a_carrier": {"check_of_the_relaxation_energy": {"method": "r²SCAN in VASP, on its own structures, corrected for each cell's size", "in_the_first_supercell_at_one_k_point_eV": 0.06, "in_96_atoms_with_four_k_points_eV": 0.08}, "charge_before": 0, "captures": "hole", "zero_phonon_line_eV": 1.4, "relaxation_energy_eV": 0.08, "mean_phonon_energy_meV": null, "huang_rhys_factor": null, "classical_barrier_to_nonradiative_capture_eV": null, "emission_peak_if_radiative_eV": 1.32, "emission_width_at_300_K_eV": 0.15}}}, "DD-RSH-CAM": {"method": {"name": "DD-RSH-CAM supercell at one k-point, with the atoms relaxed from where r²SCAN left them after a search in PBEsol, and corrected for its size, with r²SCAN's changes of energy in a larger supercell of 96 atoms at four k-points", "program": "Our DFT code, after the semilocal runs in VASP 6.6.1, with our own scripts for the search, the relaxations and the size correction", "known_error": "As it's run here, against 31 measured levels of 4d and 5d metals on a site (21 in Si or Ge), this method was 0.17 eV off on average, or 13% of the gap (32% at worst), and mostly too high, where guessing mid-gap is 25% off. Any that it didn't find in the gap (6) count as at its edge. That passed our mark. It gave no value for 2 more. As it's run here, 20 levels of single donors were 0.15 eV from measured ones on average, or 50% of their mean depth, and mostly too deep. The tests of the method as it's run here weren't blind: the calculation, and our rules for which values count, were refined after results on those cases had been seen, though nothing was fitted to them. With an earlier build of VASP, no larger supercell and the atoms held, a blind test missed our pass mark on 17 donors, whose depths were 0.19 eV from measured ones on average (79% of the mean depth)."}, "values": {"host_band_gap_eV": 1.89, "stable_charges": [1, 0], "transition_levels": [{"charges": "+1/0", "above_valence_band_eV": 1.44, "below_conduction_band_eV": 0.45}], "capture_of_a_carrier": {"check_of_the_relaxation_energy": {"method": "r²SCAN in VASP, on its own structures, corrected for each cell's size", "in_the_first_supercell_at_one_k_point_eV": 0.06, "in_96_atoms_with_four_k_points_eV": 0.08}, "charge_before": 0, "captures": "hole", "zero_phonon_line_eV": 1.44, "relaxation_energy_eV": 0.08, "mean_phonon_energy_meV": null, "huang_rhys_factor": null, "classical_barrier_to_nonradiative_capture_eV": null, "emission_peak_if_radiative_eV": 1.36, "emission_width_at_300_K_eV": 0.15}}}}, "agreement": "The functionals r²SCAN, HSE06 and DD-RSH-CAM agree that this defect can turn positive (a donor level), and that it is stable at a charge of +1 and 0. A level counts here however deep it is, and needn't dope the crystal. The one level that can be compared is (+1/0): r²SCAN, HSE06 and DD-RSH-CAM put it 83%, 84% and 76% of the way up their gaps, and differ by 8% of the gap. These results aren't independent: the hybrids start from r²SCAN's structures and spins, or from each other's, and try no other charge, and r²SCAN takes HSE06's band edges.", "formation_energy_from_the_elements_in_mid_gap": {"about": "The guest comes from its element at 0 K, and any atom that it replaces returns to its own, so no compound limits their chemical potentials. The Fermi level is in the middle of HSE06's gap, and each method has its own lowest charge there. The elements have r²SCAN's structures and magnetic orders in each method, but for weak moments and moves worth under 0.05 eV, and any change that r²SCAN found in a larger supercell is added in each. Unless it's noted otherwise, the r²SCAN and rev-vdW-DF2 values are VASP's, shifted by our DFT code's difference from it on single points in r²SCAN. The HSE06 value comes from the same code and supercells as its levels, with no dispersion forces. The rev-vdW-DF2 value comes from single points in VASP on r²SCAN's structures and spins, at each charge within 0.5 eV of the lowest in r²SCAN. HSE06's and rev-vdW-DF2's formation energies haven't been checked against measurements. HSE06's value rests on elemental Hf, and a hybrid is poorly suited to a metal with partly filled d bands.", "r²SCAN": {"program": "VASP, shifted towards our DFT code", "charge": 1, "energy_eV": 0.97}, "HSE06": {"program": "our DFT code", "charge": 1, "energy_eV": 1.06, "by_charge_with_fermi_level_at_valence_band_top_eV": {"+1": 0.22, "0": 1.62}}, "rev-vdW-DF2": {"program": "VASP, shifted towards our DFT code", "charge": 1, "energy_eV": 1.25}, "agreement": {"on_the_sign": "they agree", "spread_eV": 0.28, "spread_as_percent_of_the_mean_size": 26}}, "explaining_quantities": {"about": "These are for the first supercell, and the charges that came out stable, except those whose energy is only an estimate. Each functional relaxes from the last one's structure, and stops once it's predicted to gain under 8 meV more (16 in r²SCAN, after its first step), so distances may be a few hundredths of an Å off its own minimum, or still the last one's. One k-point can split bonds that should be equal, by as much as 6% for a soft centre in a narrow gap, and so a splitting of that size doesn't show a real distortion. A guest's move off its site may be false too. Orbitals are Kohn–Sham ones at the supercell's one k-point, which misses the band edges, and count from that functional's own valence-band top with no correction for the cell's charge, so they aren't transition levels. The nearest atoms needn't all be bonded.", "host_band_edges_on_r²SCAN's_structure_with_the_mean_potentials_aligned": {"r²SCAN": {"valence_band_top_eV": 0.0, "conduction_band_bottom_eV": 1.28}, "HSE06": {"valence_band_top_eV": -0.18, "conduction_band_bottom_eV": 1.49}}, "host_static_permittivity_in_r²SCAN_principal_values": [12.6, 12.6, 12.6], "r²SCAN": {"moments_and_shares": "within VASP's atomic spheres", "nearest_atoms_of_the_replaced_atom_Å": {"As": [2.45, 2.45, 2.45, 2.45]}, "by_charge": {"+1": {"no_atom_moved_in_this_functional": true, "nearest_atoms_Å": {"As": [2.56, 2.57, 2.57, 2.57]}, "guest_off_its_site_Å": 0.03, "largest_move_of_a_host_atom_Å": 0.13, "the_cell's_moment_μB": 0, "highest_filled_orbital": {"eV": -0.72, "percent_on_the_guest": 4}, "lowest_empty_orbital": {"eV": 1.34, "percent_on_the_guest": 58}}, "0": {"no_atom_moved_in_this_functional": true, "nearest_atoms_Å": {"As": [2.56, 2.56, 2.57, 2.57]}, "guest_off_its_site_Å": 0.01, "largest_move_of_a_host_atom_Å": 0.12, "the_cell's_moment_μB": 1, "moment_on_the_guest_μB": 0.44, "highest_filled_orbital": {"eV": 1.26, "percent_on_the_guest": 60}, "lowest_empty_orbital": {"eV": 1.63, "percent_on_the_guest": 52}}}}, "HSE06": {"moments_and_shares": "Hirshfeld's and Voronoi's, in our DFT code", "nearest_atoms_of_the_replaced_atom_Å": {"As": [2.45, 2.45, 2.45, 2.45]}, "by_charge": {"+1": {"nearest_atoms_Å": {"As": [2.59, 2.59, 2.6, 2.6]}, "guest_off_its_site_Å": 0.02, "largest_move_of_a_host_atom_Å": 0.15, "the_cell's_moment_μB": 0, "highest_filled_orbital": {"eV": -0.77, "percent_on_the_guest": 2}, "lowest_empty_orbital": {"eV": 1.76, "percent_on_the_guest": 39}}, "0": {"nearest_atoms_Å": {"As": [2.6, 2.6, 2.6, 2.61]}, "guest_off_its_site_Å": 0.01, "largest_move_of_a_host_atom_Å": 0.16, "the_cell's_moment_μB": 1, "moment_on_the_guest_μB": 0.58, "highest_filled_orbital": {"eV": 1.22, "percent_on_the_guest": 49}, "lowest_empty_orbital": {"eV": 2.08, "percent_on_the_guest": 23}}}}, "DD-RSH-CAM": {"moments_and_shares": "Hirshfeld's and Voronoi's, in our DFT code", "nearest_atoms_of_the_replaced_atom_Å": {"As": [2.45, 2.45, 2.45, 2.45]}, "by_charge": {"+1": {"nearest_atoms_Å": {"As": [2.58, 2.58, 2.58, 2.58]}, "guest_off_its_site_Å": 0.02, "largest_move_of_a_host_atom_Å": 0.15, "the_cell's_moment_μB": 0, "highest_filled_orbital": {"eV": -0.75, "percent_on_the_guest": 2}, "lowest_empty_orbital": {"eV": 1.81, "percent_on_the_guest": 38}}, "0": {"nearest_atoms_Å": {"As": [2.59, 2.59, 2.59, 2.59]}, "guest_off_its_site_Å": 0.01, "largest_move_of_a_host_atom_Å": 0.15, "the_cell's_moment_μB": 1, "moment_on_the_guest_μB": 0.56, "highest_filled_orbital": {"eV": 1.23, "percent_on_the_guest": 47}, "lowest_empty_orbital": {"eV": 2.11, "percent_on_the_guest": 24}}}}}, "structure": {"host": {"relaxed_in": "r²SCAN", "relaxed_by": "our DFT code", "cell": {"a": 5.671}, "sites": [["Ga", "3c", 0, 0.5, 0.5], ["Al", "1a", 0, 0, 0], ["As", "4e", 0.2498, 0.2498, 0.2498]], "starting_structure": "an ordered model of a disordered alloy, made by putting other elements into a structure from the Materials Project or the Crystallography Open Database and relaxing it with the learned potential PET-OMat"}, "defect_in_r²SCAN": {"supercell_vectors_Å": [[-5.671, -5.671, 5.671], [-5.671, 5.671, 5.671], [-5.671, 0.0, -11.342]], "the_16_nearest_atoms_from_the_guest_by_charge_Å": {"+1": [["As", -1.47, -1.51, 1.46], ["As", 1.49, 1.47, 1.48], ["As", 1.46, -1.5, -1.48], ["As", -1.48, 1.46, -1.5], ["Ga", -2.86, -0.01, 2.85], ["Ga", -2.88, 2.85, 0.01], ["Ga", -0.01, 2.86, 2.87], ["Ga", 2.88, 2.85, -0.03], ["Ga", 2.88, -0.05, 2.86], ["Ga", 2.87, -0.01, -2.87], ["Ga", 0.02, 2.85, -2.89], ["Ga", 0.03, -2.89, 2.86], ["Ga", -2.87, -0.05, -2.88], ["Ga", 2.87, -2.89, 0.01], ["Ga", -2.86, -2.9, -0.04], ["Ga", -0.03, -2.89, -2.88]], "0": [["As", -1.48, 1.48, -1.48], ["As", -1.46, -1.52, 1.46], ["As", 1.48, 1.49, 1.48], ["As", 1.47, -1.52, -1.47], ["Ga", -2.84, -0.01, 2.84], ["Ga", 2.85, -0.01, -2.84], ["Ga", 2.86, -0.03, 2.85], ["Ga", -2.85, -0.03, -2.85], ["Ga", 0.0, 2.87, 2.86], ["Ga", 0.0, 2.87, -2.87], ["Ga", -2.87, 2.87, 0.0], ["Ga", 2.87, 2.87, -0.01], ["Ga", 0.01, -2.9, 2.87], ["Ga", -0.01, -2.9, -2.87], ["Ga", 2.86, -2.91, -0.01], ["Ga", -2.86, -2.91, 0.0]]}}}, "notes": {"on all the methods": ["Charges from +1 to −3 were calculated, in a supercell of 48 atoms whose images lie 9.8 Å apart. There, at one mean-value k-point, away from Γ, VASP relaxed 30 defect structures with PBEsol, and then, with r²SCAN, the best at each charge that the defect held. A relaxation stops, often at its first step in the second functional, once it is predicted to gain under 4 meV more in the first or 8 meV in the second (16 after its first step), and that gain is counted. One that runs out of steps may have up to 50 meV left. The size correction (after Kumagai and Oba) uses a static permittivity of 12.6. Of the structures in PBEsol, 12 began from random distortions, at charges of +1, 0 and −1. Where PBEsol left other forms near the best there, the lowest few were relaxed in r²SCAN too. That stage found no clearly lower state that is counted.", "Only the nearest neighbours are listed, so longer bonds may be left out.", "Every value leaves out spin–orbit coupling, which in r²SCAN narrows the host's gap by 0.10 eV (8%). It is strong in the 5d shell of Hf, so any level or spin that involves that shell is less sure.", "The host was relaxed with its symmetry kept. On a coarser k-mesh that both codes took, VASP's gap with the supercell's PAW files differs from our DFT code's in HSE06 by −0.017 eV (−1.0%), and in DD-RSH-CAM by −0.084 eV (−4.5%). The conduction-band bottom is set by our DFT code's gap, so depths below it from VASP's cells would change by as much against VASP's own.", "DD-RSH-CAM's share of exact exchange comes from the electronic permittivity in r²SCAN, and wasn't made self-consistent. Fitted to the screening in the random-phase approximation on r²SCAN's bands, its inverse range is 1.20 Å⁻¹.", "The search can still miss a lower structure. In 91 settled defects of a random sample, twelve further random starting structures at each charge that they held lowered the least energy at some Fermi level by over 0.1 eV in 11, in r²SCAN's first supercell. The median of those falls was 0.4 eV (17% of the gap), and the largest 1.9 eV. Counting unstable charges too, 27 of 424 states fell by over 0.1 eV. This record's values include no such further random structures.", "To scale any error here, 0.1 eV is 6% of this crystal's gap in HSE06. The tests and other runs of ours that the methods' notes cite mostly used earlier builds of the programs."], "on r²SCAN": ["Aligned by the mean electrostatic potential, HSE06's valence-band top lies 0.18 eV below r²SCAN's, and its conduction-band bottom 0.21 eV above r²SCAN's, whose gap is 1.28 eV with the supercell's settings. Unless it is said below, a deep level stays put while those edges move, so its depth changes by that edge's shift.", "With r²SCAN, VASP also relaxed the states that are stable or nearly so in a larger supercell, of 96 atoms whose images lie 13.9 Å apart, and corrected them likewise. That changed their energies by −0.09 eV at +1, −0.06 eV at 0 and −0.12 eV at −1. In that cell they and the perfect crystal were last relaxed with four k-points in place of one, which by itself changed their energies by up to 0.08 eV. The results include those changes, while the structures and the relaxation that follows a capture are the first cell's. Any other charge takes the change of the nearest one that was repeated. Counting from the valence-band top, the first cell alone gave (+1/0) at 1.35 eV.", "No negative state was found to be stable in the gap (though the crossing (0/−1) lies only 0.15 eV inside the conduction band).", "At a charge of +1, it has 4 As at 2.57 Å, where Al had 4 As at 2.45 Å. At a charge of 0, with one unpaired electron and 66% of the atoms' spin on one Hf, it has 4 As at 2.57 Å, where Al had 4 As at 2.45 Å.", "These energies put the crystal 3 meV per atom above its competing phases of other formulas, which is within the functional's error, so it is taken as level with them, which narrows the chemical potentials' range or fixes them.", "At a charge of 0 the defect can capture a hole from the valence-band top, which frees 1.39 eV. The atoms then move, by 1.2 amu^½ Å in mass-weighted distance, and give 0.06 eV to phonons, so the emission peaks at 1.32 eV. Of that relaxation, 0.03 eV is the correction for the cell's size, mostly for the ions' polarisation beyond it. The motion and its forces are only those within the cell. They relax too little within the cell for the phonons' energy to be told from noise, but by a classical estimate the band is 0.14 eV wide at half its height at 300 K. As it came, that energy is 24 meV, for a Huang–Rhys factor of 2.8, which is only for information. The two states' parabolas cross 6.7 eV up, which is the classical barrier to capture without light. Any error in HSE06's gap passes into these energies. This isn't the light of a transition within Hf's own d or f shells, which wasn't calculated. With so little relaxation the barrier can't be told from noise either. In our tests of an earlier version of this method in GaN, emission peaks were 0.15 to 0.9 eV too low, or 4 to 26% of its gap.", "Where Hf has a partly filled d or f shell, its levels are less sure, since r²SCAN misplaces such a shell.", "These numbers aren't settled, and are only for information. With the Fermi level at the valence-band top, the formation energy came out at 9.61 eV at a charge of −3.", "With the Fermi level at the valence-band top, the formation energy is 6.92 eV at a charge of −2. By these runs that charge is never stable, and in a larger cell the defect may not keep it.", "The chemical potentials rest on energies at 0 K in r²SCAN, by our DFT code, of the elements, the host and any competing phases, each relaxed within its symmetry and searched for lower magnetic states in small cells. Those phases were picked from lists of known and predicted crystals by earlier calculations and learned potentials' estimates, so one may have been missed. Unmeasured cells that seem to be only the host with a little of the guest weren't counted.", "The formation energy depends only on the difference between the two chemical potentials, and other pairs may give the same."], "on HSE06": ["Our DFT code then relaxed the perfect cell and five of the defect's structures in HSE06, on the same lattice. The perfect cell's atoms hardly moved. The valence-band top and the gap of 1.67 eV are HSE06's by our DFT code for the crystal's own cell, whose atoms were relaxed likewise, but on a k-mesh and with its symmetry kept. That hardly changed the gap.", "At each structure's end our DFT code searched for a lower electronic state, with the net spin free. The atoms were held in that search, so it can miss a state that is lower only once they have moved. For the states that count it found none more than 0.03 eV lower.", "With r²SCAN, VASP also relaxed the states that are stable or nearly so in a larger supercell, of 96 atoms whose images lie 13.9 Å apart, and corrected them likewise. That changed their energies by −0.09 eV at +1, −0.06 eV at 0 and −0.12 eV at −1. In that cell they and the perfect crystal were last relaxed with four k-points in place of one, which by itself changed their energies by up to 0.08 eV. HSE06 wasn't run in that cell, and its energies at those charges are given the same changes. Any other charge takes the change of the nearest one that was repeated.", "As the Fermi level rises through the gap, the defect's charge goes from +1 to 0. (+1/0) lies 1.40 eV above the valence-band top and 0.27 eV below the conduction-band bottom. No negative state was found to be stable in the gap (though the crossing (0/−1) lies only 0.25 eV inside the conduction band).", "Counting from the valence-band top, the study from r²SCAN's energies, in the same gap, has (+1/0) at 1.39 eV.", "At a charge of +1, it has 4 As at 2.59 Å, where Al had 4 As at 2.45 Å. At a charge of 0, with one unpaired electron and 58% of the atoms' spin on one Hf, it has 4 As at 2.60 Å, where Al had 4 As at 2.45 Å.", "The defect's own relaxation in HSE06 gained 0.01 eV at +1, 0.01 eV at 0, 0.00 eV at −1, 0.00 eV at −2 and 0.01 eV at −3.", "At a charge of 0 the defect can capture a hole from the valence-band top, which frees 1.40 eV. The atoms then move, by 1.3 amu^½ Å in mass-weighted distance, and give 0.08 eV to phonons, so the emission peaks at 1.32 eV. Of that relaxation, 0.04 eV is the correction for the cell's size, mostly for the ions' polarisation beyond it. The motion and its forces are only those within the cell. They relax too little within the cell for the phonons' energy to be told from noise, but by a classical estimate the band is 0.15 eV wide at half its height at 300 K. As it came, that energy is 26 meV, for a Huang–Rhys factor of 3.2, which is only for information. The two states' parabolas cross 5.3 eV up, which is the classical barrier to capture without light. Any error in HSE06's gap passes into these energies. This isn't the light of a transition within Hf's own d or f shells, which wasn't calculated. With so little relaxation the barrier can't be told from noise either. This hybrid's light, as it's calculated here, wasn't checked against measurement.", "Where Hf has a partly filled d or f shell, its levels are less sure, since its starting structures and spins come from semilocal functionals, and a hybrid too can misplace such a shell."], "on DD-RSH-CAM": ["Our DFT code then relaxed the perfect cell and five of the defect's structures in DD-RSH-CAM, on the same lattice. The perfect cell's atoms moved by up to 0.01 Å, which gained 0.01 eV, and the defect's structures were given the same moves beforehand. The valence-band top and the gap of 1.89 eV are DD-RSH-CAM's by our DFT code for the crystal's own cell, whose atoms were relaxed likewise, but on a k-mesh and with its symmetry kept. That widened the gap by 0.01 eV. DD-RSH-CAM's share of exact exchange falls from 100% at short range to 9% at long range, which is the inverse of the crystal's electronic permittivity, and is half way between at 0.4 Å.", "At each structure's end our DFT code searched for a lower electronic state, with the net spin free. The atoms were held in that search, so it can miss a state that is lower only once they have moved. For the states that count it found none more than 0.03 eV lower.", "With r²SCAN, VASP also relaxed the states that are stable or nearly so in a larger supercell, of 96 atoms whose images lie 13.9 Å apart, and corrected them likewise. That changed their energies by −0.09 eV at +1, −0.06 eV at 0 and −0.12 eV at −1. In that cell they and the perfect crystal were last relaxed with four k-points in place of one, which by itself changed their energies by up to 0.08 eV. DD-RSH-CAM wasn't run in that cell, and its energies at those charges are given the same changes. Any other charge takes the change of the nearest one that was repeated.", "As the Fermi level rises through the gap, the defect's charge goes from +1 to 0. (+1/0) lies 1.44 eV above the valence-band top and 0.45 eV below the conduction-band bottom. No negative state was found to be stable in the gap (though the crossing (0/−1) lies only 0.04 eV inside the conduction band).", "Counting from the valence-band top, the study from r²SCAN's energies, in HSE06's gap of 1.7 eV, has (+1/0) at 1.39 eV. That puts (+1/0) 0.29 eV below HSE06's conduction-band bottom.", "At a charge of +1, it has 4 As at 2.58 Å, where Al had 4 As at 2.45 Å. At a charge of 0, with one unpaired electron and 55% of the atoms' spin on one Hf, it has 4 As at 2.59 Å, where Al had 4 As at 2.45 Å.", "The defect's own relaxation in DD-RSH-CAM gained 0.01 eV at +1, 0.02 eV at 0, 0.00 eV at −1, 0.01 eV at −2 and 0.02 eV at −3.", "At a charge of 0 the defect can capture a hole from the valence-band top, which frees 1.44 eV. The atoms then move, by 1.3 amu^½ Å in mass-weighted distance, and give 0.08 eV to phonons, so the emission peaks at 1.36 eV. Of that relaxation, 0.03 eV is the correction for the cell's size, mostly for the ions' polarisation beyond it. The motion and its forces are only those within the cell. They relax too little within the cell for the phonons' energy to be told from noise, but by a classical estimate the band is 0.15 eV wide at half its height at 300 K. As it came, that energy is 25 meV, for a Huang–Rhys factor of 3.1, which is only for information. The two states' parabolas cross 5.8 eV up, which is the classical barrier to capture without light. Any error in DD-RSH-CAM's gap passes into these energies. This isn't the light of a transition within Hf's own d or f shells, which wasn't calculated. With so little relaxation the barrier can't be told from noise either. This hybrid's light, as it's calculated here, wasn't checked against measurement.", "Where Hf has a partly filled d or f shell, its levels are less sure, since its starting structures and spins come from semilocal functionals, and a hybrid too can misplace such a shell."]}, "run_times": ["HSE06 single point, with a search for lower states, in our DFT code, 2 runs (48 atoms): 104 to 113 s each on 8 vCPUs (AMD EPYC).", "HSE06 relaxation, with a search for lower states, in our DFT code, 6 runs (48 atoms): 70 to 1,066 s each on 8 vCPUs (AMD EPYC, Intel Xeon).", "HSE06 band edges of the host in our DFT code (8 atoms): 5 s on 16 vCPUs (AMD EPYC).", "HSE06 relaxation of the host's own cell in our DFT code (8 atoms): 14 s on 8 vCPUs (AMD EPYC).", "HSE06 band edges of the host in our DFT code (8 atoms): 12 s on 8 vCPUs (AMD EPYC).", "DD-RSH-CAM single point, with a search for lower states, in our DFT code, 2 runs (48 atoms): 68 to 141 s each on 8 vCPUs (AMD EPYC).", "DD-RSH-CAM relaxation, with a search for lower states, in our DFT code, 6 runs (48 atoms): 105 to 1,366 s each on 8 vCPUs (AMD EPYC, Intel Xeon).", "DD-RSH-CAM band edges of the host in our DFT code (8 atoms): 8 s on 16 vCPUs (AMD EPYC).", "DD-RSH-CAM relaxation of the host's own cell in our DFT code (8 atoms): 29 s on 8 vCPUs (Intel Xeon).", "DD-RSH-CAM band edges of the host in our DFT code (8 atoms): 76 s on 8 vCPUs (Intel Xeon).", "HSE06 single point of a reference in our DFT code, 2 runs (1 to 2 atoms): 11 to 21 s each on 8 vCPUs (AMD EPYC).", "r²SCAN single point, with a search for lower states, in our DFT code, 3 runs (48 atoms): 27 to 58 s each on 8 vCPUs (AMD EPYC).", "r²SCAN single point of a reference in our DFT code, 2 runs (1 to 2 atoms): 2 to 5 s each on 8 vCPUs (AMD EPYC).", "G₀W₀ of the host in our DFT code (8 atoms): 9 s on 16 vCPUs (AMD EPYC).", "G₀W₀ of a doped supercell in our DFT code (48 atoms): 70 s on 16 vCPUs (Intel Xeon)."]}